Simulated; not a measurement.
{"formula": "BaLaNiTe3", "space_group": "Cmcm", "property": "orbital make-up of the electronic states", "method": {"name": "r²SCAN+rVV10, with Löwdin's projections of the states", "program": "our DFT code", "known_error": "In our tests on 61 crystals, our DFT code and VASP agreed within 0.05 eV on a centre and 1 point on a share nine times in ten, but another choice of orbitals often changes a share by 10 to 60% of itself, and typically moves a centre by 0.1 eV, or by 0.3 for an early metal's d and 0.7 for a metal's p."}, "notes": ["Our DFT code projects the states on free atoms' orbitals, made orthogonal by Löwdin's method, and our own script averages over energy, so counts and shares are approximate.", "A shell's centre is the mean energy of the middle 80% of its filled states, over all its element's atoms, and its marks are the means around their 10% and 90% points. Its count includes its share of the bonds, so a formally empty shell has one too.", "Energies are from the valence-band top, and states are counted down to −12 eV, or −17 for Ba 5p, La 5d, Te 5s and Te 5p. A shell may have gaps between its marks, so its centre is a mean and needn't be a level. Weight in a distant band can pull a mark far out, and the centre too.", "The shares of the highest filled and the lowest empty state are means over any states that are degenerate with them. Those within 0.3 eV can differ, since a flatter band nearby can outweigh that state.", "The rest of the states lies in shells that aren't named, such as most elements' outer s, or in no orbital, as between the atoms. Most metals' empty p shells aren't projected on, so their neighbours' counts and shares take in part of that weight.", "The empty d shell of Ba is projected on for the shares, and not for the counts.", "The d shells of Ba and La are wide enough to take in part of the neighbours' states, so their weight in the filled states can be too high.", "The f shell of La is empty in the free atom, so its count is mixed in from other states, and its weight in the filled states depends much on the projection.", "These states are calculated without spin–orbit coupling, which would split Ba 5p and Te 5p, and could mix or swap the make-up of the band edges.", "The remaining notes are on the crystal's structure and ground state.", "The ground state's band edges weren't searched for again with spin–orbit coupling, so its gap with that may be too wide. The ground state's two gaps alone don't show whether spin–orbit coupling has inverted the bands.", "r²SCAN's large moments can open a gap in a chalcogenide or pnictide of Fe, Co or Ni that is really a metal, as FeSe is, though a real gap may also be over twice as wide.", "r²SCAN+rVV10 can choose the wrong magnetic order, or give one to a crystal that really has none."], "structure": {"cell": {"a": 4.559, "b": 14.32, "c": 12.037}, "sites": [["Ba", "4c", 0, 0.2546, 0.25], ["La", "4a", 0, 0, 0], ["Ni", "4c", 0, 0.5352, 0.25], ["Te", "4c", 0, 0.9389, 0.25], ["Te", "8f", 0, 0.3564, 0.5732]], "relaxed_in": "r²SCAN+rVV10", "starting_structure": "a calculated one from the Alexandria database"}, "values": {"filled_shells": {"Ba 5p": {"electrons_per_atom": 6.0, "centre_eV": -13.86, "lower_mark_eV": -14.0, "upper_mark_eV": -13.3}, "La 5d": {"electrons_per_atom": 2.0, "centre_eV": null, "lower_mark_eV": null, "upper_mark_eV": -0.9}, "La 4f": {"electrons_per_atom": 0.2, "centre_eV": -1.59, "lower_mark_eV": -4.2, "upper_mark_eV": -0.3}, "Ni 3d": {"electrons_per_atom": 8.8, "centre_eV": -1.65, "lower_mark_eV": -3.4, "upper_mark_eV": -0.4}, "Te 5s": {"electrons_per_atom": 1.7, "centre_eV": -10.99, "lower_mark_eV": -11.6, "upper_mark_eV": -10.0}, "Te 5p": {"electrons_per_atom": 4.8, "centre_eV": -2.7, "lower_mark_eV": -4.1, "upper_mark_eV": -1.1}}, "shares_within_0.3_eV_of_the_valence_band_top_percent": {"Ni 3d": 60, "Te 5p": 27, "La 5d": 5, "La 4f": 3, "Ba 5d": 2, "the rest": 3}, "shares_within_0.3_eV_of_the_conduction_band_bottom_percent": {"Ni 3d": 66, "Te 5p": 13, "Ba 5d": 9, "La 5d": 5, "La 4f": 2, "the rest": 5}, "shares_of_the_highest_filled_state_percent": {"Te 5p": 46, "Ni 3d": 45, "La 4f": 6, "Ba 5d": 1, "the rest": 2}, "shares_of_the_lowest_empty_state_percent": {"Ni 3d": 45, "Ba 5d": 21, "La 5d": 18, "Te 5p": 9, "La 4f": 1, "the rest": 5}}, "ground_state": {"method": "r²SCAN+rVV10", "program": "our DFT code", "energy_above_hull_meV_per_atom": 105, "magnetic_order": "antiferromagnetic"}, "notes_on_the_results": {"notes": ["Part of La 5d lies far down, among the s bands, which pull its lower mark down to −9.6 eV, and can pull its centre too, which comes out at −3.23 eV, so neither is given as a value.", "The highest energy at which Ba 5p holds most of the states is −13.66 eV, and the next band begins 1.70 eV above that."]}, "run_times": {"this_property": ["Our DFT code, r²SCAN+rVV10 single point with density of states, 2 runs (24 atoms, 48 k-points, 280-point k-mesh for the density of states, spin-polarised): 10 min each on 16 vCPUs.", "Of these, the runs added for the analysis of the shells (methods run: r²SCAN+rVV10) used 2.8 vCPU-hours.", "Of these, the runs added for the analysis of the band edges (methods run: r²SCAN+rVV10) used 2.8 vCPU-hours.", "A calculation may also rest on runs that weren't added for it."]}}